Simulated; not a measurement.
{"formula": "Ca2BiVO6", "space_group": "Cmc2_1", "property": "point defect", "of": {"defect": "Bi on Ca's site"}, "method": {"name": "r²SCAN supercell at one k-point, searched from several starting structures in PBEsol, corrected for its size, and set against HSE06's band edges", "program": "VASP 6.6.1, with our DFT code for the band edges and the permittivity, and pydefect 0.10.1 for the correction", "known_error": "This sort of defect wasn't checked systematically, but donors' levels deeper than 0.1 eV were 0.4 eV from measured ones on average, and anion vacancies' 0.6 eV; formation energies were 0.5 eV off for Schottky and Frenkel pairs, nearly all in halides, and a like calculation of neutral oxygen vacancies was 0.8 eV off."}, "notes": ["Charges from +3 to −1 were calculated, in a supercell of 80 atoms whose images lie 10.5 Å apart. There, at one mean-value k-point, away from Γ, VASP relaxed 18 defect structures with PBEsol, and then, with r²SCAN, the best at each charge that the defect held. A relaxation stops, often at its first step in the second functional, once it is predicted to gain under 4 meV more in the first or 8 meV in the second, and that gain is counted. One that runs out of steps may have up to 50 meV left. The size correction (after Kumagai and Oba) uses a static permittivity of 9.9 to 15.7 by axis."], "values": {"host_band_gap_eV": 4.2, "stable_charges": [1, 0, -1], "transition_levels": [{"charges": "+1/0", "above_valence_band_eV": 3.05, "below_conduction_band_eV": 1.15}, {"charges": "0/-1", "above_valence_band_eV": 3.8, "below_conduction_band_eV": 0.4}], "formation_energy_with_fermi_level_at_valence_band_top_eV": {"+1": -1.81, "0": 1.25, "-1": 5.05}, "formation_energy_with_fermi_level_in_mid_gap_eV": 0.3, "growth_for_these_energies": {"favours_the_defect": "most", "chemical_potentials_from_elements_at_0_K_eV": {"Bi": 0.0, "Ca": -4.71}, "in_equilibrium_with": ["elemental Bi", "solid CaBiVO₅ from the Materials Project", "solid Bi₂O₃ from the Materials Project"]}, "opposite_growth": {"chemical_potentials_from_elements_at_0_K_eV": {"Bi": -2.1, "Ca": -5.34}, "in_equilibrium_with": ["O₂ gas at 1000 K and 1 bar", "solid Ca₁₀V₆O₂₅ from the Materials Project", "solid CaO from the Materials Project"], "adds_to_formation_energy_eV": 1.47}, "unpaired_electrons": {"+1": 0, "0": 1, "-1": 0}, "capture_of_a_carrier": {"charge_before": 0, "captures": "hole", "zero_phonon_line_eV": 3.05, "relaxation_energy_eV": 0.93, "mean_phonon_energy_meV": 78, "huang_rhys_factor": 12.0, "classical_barrier_to_nonradiative_capture_eV": 1.22, "emission_peak_if_radiative_eV": 2.13, "emission_width_at_300_K_eV": 0.66}}, "structure": {"cell": {"a": 8.877, "b": 11.937, "c": 5.545}, "sites": [["Ca", "8b", 0.1965, 0.1064, 0], ["Bi", "4a", 0, 0.4099, 0.0139], ["V", "4a", 0, 0.1836, 0.4523], ["O", "4a", 0, 0.0534, 0.3216], ["O", "4a", 0, 0.1825, 0.7621], ["O", "8b", 0.1525, 0.496, 0.7532], ["O", "8b", 0.1559, 0.2475, 0.3343]], "relaxed_in": "r²SCAN", "starting_structure": "a calculated one from the Materials Project"}, "ground_state": {"method": "r²SCAN", "program": "our DFT code", "energy_above_hull_meV_per_atom": 0, "magnetic_order": "none"}, "notes_on_the_results": {"notes": ["Aligned by the mean electrostatic potential, HSE06's valence-band top lies 0.43 eV below r²SCAN's, and its conduction-band bottom 0.55 eV above r²SCAN's, whose gap is 3.22 eV with the supercell's settings. These values leave out spin–orbit coupling, which hardly changes the ground state's gap. Unless it is said below, a deep level stays put while those edges move, so its depth changes by that edge's shift.", "At a charge of +1, it has 7 O at 2.20 to 2.66 Å, where Ca had 7 O at 2.29 to 2.77 Å. At a charge of 0, with one unpaired electron and 85% of the atoms' spin on one V, it has 6 O at 2.20 to 2.76 Å, where Ca had 7 O at 2.29 to 2.77 Å (of which 1 O is now 2.85 Å away). At a charge of −1, it has 4 O at 2.26 to 2.56 Å, where Ca had 7 O at 2.29 to 2.77 Å (of which 3 O are now 2.94 to 3.25 Å away), and lies 0.9 Å off the site.", "At a charge of 0 the defect can capture a hole from the valence-band top, which frees 3.05 eV. The atoms then move, by 2.5 amu^½ Å in mass-weighted distance, and give 0.93 eV to phonons, so the emission peaks at 2.13 eV. Of that relaxation, 0.26 eV is the correction for the cell's size, mostly for the ions' polarisation beyond it. The motion and its forces are only those within the cell. By the forces that set off that motion, the phonons' mean energy is 78 meV, and so the Huang–Rhys factor is 12. That makes the band 0.63 eV wide at half its height in the cold, and 0.66 eV at 300 K. The two states' parabolas cross 1.2 eV up, which is the classical barrier to capture without light. Any error in HSE06's gap passes into these energies. Stiff modes rule the phonons' mean energy, so the Huang–Rhys factor is a lower bound. The hole is taken from its band's edge, though by this method it first traps itself in this crystal, by 0.37 eV, which would lower the zero-phonon line by as much. In our tests in GaN, this method's emission peaks were 0.15 to 0.9 eV too low.", "O₂ is taken as no richer than at 1000 K and 1 bar, and all else is at 0 K. With the Fermi level less than 1.81 eV above the valence-band top its energy is below zero, so it would form until it had pushed the Fermi level back.", "The level (0/−1) lies inside r²SCAN's own conduction band, and would leave the gap if it moved with that edge to HSE06's. By this method, the last electron at a charge of −1 is bound hardly more deeply, if at all, than one that traps itself in the perfect crystal, which gains 0.94 eV with its self-interaction avoided. So it may belong or pass to the host, and that charge may not be stable. Only the nearest neighbours are listed, so longer bonds may be left out. In such a compound of Bi and V, HSE06's gap may be too wide as well as too narrow, and the levels' depths err with it. The edges' error also passes into the formation energies of charged states, and of those with a shallow or localised carrier.", "The remaining notes are on the crystal's structure and ground state.", "Without spin–orbit coupling, a wide gap in r²SCAN of an oxide of Bi is typically within about 10% of the measured edge of absorption."]}, "run_times": {"this_property": ["Our DFT code, r²SCAN single point (20 atoms, 36 k-points): 10 s on 4 vCPUs (AMD EPYC 9R45).", "Our DFT code, HSE06 single point with band energies (20 atoms, 36 k-points, bands at 4 k-points): 1.8 min on 16 vCPUs (AMD EPYC).", "Our DFT code, r²SCAN single point with band energies (20 atoms, 64 k-points, bands at 4 k-points): 21 s on 4 vCPUs (Intel Xeon 6975P-C).", "Our DFT code, r²SCAN DFPT Γ-point phonons, permittivity and Born charges with their ground state (20 atoms, 36 k-points, further k-points of its own for the field's response): 6 s on one H100 GPU.", "pydefect, finite-size charge corrections, 19 runs: 2 to 3 s each on 4 vCPUs (AMD EPYC), summing to 46 s.", "Its runs, timed or not, include those on the perfect crystal, and any on an element, but not those behind its hull of competing phases."]}}